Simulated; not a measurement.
{"formula": "Sc3Ru4Sn", "space_group": "R-3m", "property": "Mössbauer parameters", "of": {"nucleus": "99Ru"}, "method": {"name": "r²SCAN", "program": "dft", "known_error": "In our tests its isomer shifts missed 11 measured ones by 0.06 mm/s on average, of a range of 1.9."}, "notes": ["The parameters are for atoms at rest. Velocities are for the γ ray of 89.4 keV. The coupling is eQVzz, for the excited level's tabulated quadrupole moment Q of +231 mb (Stone, IAEA, INDC(NDS)-0833, 2021). A site's number counts its element's sites in the structure's order.", "The isomer shift is against Ru metal, from the density at the nucleus by a straight line that is fitted to the measured shifts of 11 sites. Four of those are complex ions, which we calculated in salts of our own choice. We haven't compared this nucleus's calculated couplings with measured ones.", "Spin–orbit coupling is left out, which can move the gradients at and beside Sn. In our tests it moved some heavy elements' by next to nothing, and Bi's in Bi₂Se₃ by over half."], "structure": {"cell": {"a": 4.519, "c": 22.086}, "sites": [["Sc", "3a", 0, 0, 0], ["Sc", "6c", 0, 0, 0.2486], ["Ru", "6c", 0, 0, 0.1255], ["Ru", "6c", 0, 0, 0.3762], ["Sn", "3b", 0, 0, 0.5]], "relaxed_in": "r²SCAN", "starting_structure": "a calculated one from the Alexandria database"}, "values": {"sites": {"Ru1": {"isomer_shift_mm_per_s": -0.46, "quadrupole_coupling_mm_per_s": 0.39, "Vzz_1e21_V_per_m2": 5.08, "asymmetry": 0, "Vzz_axis": "along c (towards a neighbouring Sc)"}, "Ru2": {"isomer_shift_mm_per_s": -0.26, "quadrupole_coupling_mm_per_s": -0.31, "Vzz_1e21_V_per_m2": -4.02, "asymmetry": 0, "Vzz_axis": "along c (along its bonds to Sc and Sn)"}}, "mean_isomer_shift_mm_per_s": -0.36}, "ground_state": {"method": "r²SCAN", "program": "dft", "energy_above_hull_meV_per_atom": 9, "magnetic_order": "none"}, "notes_on_the_results": {"notes": ["By Löwdin's projections, Ru1's d orbitals hold 7.65 electrons, and dxy + dx²−y² − (dxz + dyz)/2 − dz² is −0.02, with z along the axis of Vzz; Ru2's d orbitals hold 7.60 electrons, and dxy + dx²−y² − (dxz + dyz)/2 − dz² is +0.05, with z along the axis of Vzz. These counts move charge from anions to cations, so they compare only between sites with like neighbours, and to about 0.03 electron. A positive imbalance makes Vzz more positive, but uneven p orbitals, which aren't counted, often outweigh it."]}, "run_times": {"this_property": ["r²SCAN single point with electric field gradients (8 atoms, 2,916 k-points): 12 s on 16 vCPUs (AMD EPYC).", "r²SCAN single point with electric field gradients (8 atoms, 1,372 k-points): 23 s on 4 vCPUs (AMD EPYC).", "r²SCAN single point (8 atoms, 864 k-points): 21 s on 4 vCPUs (AMD EPYC).", "Together these used 6.1 vCPU-minutes."]}}